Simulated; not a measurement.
{"material": "amorphous SiO₂/largely crystalline HfO₂ with an oxide layer of 75% Tc and 25% Na", "family": "dipole layers between amorphous silica and largely crystalline hafnia", "design": {"dopant": "Na", "codopant": "Tc", "share": 75}, "added_cations_1e14_per_cm2": {"Na": 1.81, "Tc": 5.44}, "method": "Learned potentials made this structure. NEP89 quenched the two films, and PET-MAD relaxed them, and then, with every mass set to 25 u, melted the middle of the stack at 5000 K, held it at 3200 K for 4.5 ps, cooled it to 1400 K in 9 ps and then to 100 K, and relaxed it. r²SCAN at 500 eV (PAW, Γ point, dipole correction) then relaxed it for up to 12 steps, towards 0.12 eV/Å. Atoms tagged 0 stayed where the potentials put them, and those tagged 2 moved as one body. The undoped stacks' and crystalline oxides' values were calculated beforehand in the DFT code, with the same PAW files. A threshold shift is the vacuum step of a blank, which is the same stack with a layer of HfO₂, less this stack's. In trials with Tc alone, no chain of bonds joined the silica to the hafnia in 8 of 11 cells. The shift of such a cell is that of two separate faces with the oxide between them, and not of a bonded gate stack.", "check_against_measurements": "This method missed its check: for six elements, differences between mean shifts were 0.32 V off, where 0.25 was allowed and predicting no change gives 0.44. That supports a large change's direction, and not its size. The other quantities are unchecked. No measured shift was compared for Na. No measured shift was compared for Tc.", "limits": "There is no silicon channel, gate metal or fixed charge, and the layer was put at the interface by hand. The potentials have no explicit long-range electrostatics. PET-MAD's energies favour large dipoles more than r²SCAN's do, so it probably exaggerates differences between layers. The slab's free faces can set its gap. The melt's height is fixed by an assumed volume for each oxide, which the added thickness mostly repeats.", "note": "This is one small glass. Its step scatters from glass to glass by 0.6 to 1.2 V, depending on the layer, so only the mean of many is a prediction. A state's shares are as the DFT code divides it among the atoms, and another division would give other shares.", "zero_of_the_shifts": "The blank only adds HfO₂ to HfO₂, which should shift nothing, yet its vacuum step lies 0.26 ± 0.05 V from that of the stack with no layer, for an unknown cause. So the zero of these shifts is unsure by about that much, and those from the blank were mostly more negative than the measured ones.", "r2SCAN": {"vacuum_step_hafnia_less_silica_eV": -0.227, "slab_gap_eV": 0.52, "highest_filled_state_shares": {"O": 0.95, "Si": 0.0, "Hf": 0.05, "Tc": 0.0, "Na": 0.0}, "lowest_empty_state_shares": {"O": 0.47, "Si": 0.0, "Hf": 0.03, "Tc": 0.5, "Na": 0.0}, "threshold_shift_V": -1.696, "largest_force_left_eV_per_angstrom": 0.31, "dopants": {"Na": {"effective_coordination_number": 4.69, "oxygen_bond_angstrom": 2.361, "share_of_its_oxygens_on_Si": 0.1, "share_of_its_oxygens_on_Hf": 0.1}, "Tc": {"effective_coordination_number": 3.99, "oxygen_bond_angstrom": 1.731, "share_of_its_oxygens_on_Si": 0.0, "share_of_its_oxygens_on_Hf": 0.4}}, "Si_O_Si_bridges": 48, "oxygens_on_one_Si": 0, "O_O_bonds": 0}, "structure_from_the_learned_potentials": {"cell_angstrom": [10.5, 10.5, 31.0], "elements": "O O O O O Si O Si O O O O Si O Si O Si O Si O O O O Si O Si Si Si O Si O O O Si O Si Si O Si Si O O Si O O Si O Si O O O O O O O Si Si O O O O Si O O O O O O Si O O Si O O O O Hf O Hf Hf Hf Hf O O O O O O O Hf O O O O O O Hf O Hf Hf O O O O O O Hf O O O O Hf O Hf O O O Hf O Hf O O O O Hf O O O O O Hf Hf Hf O O Hf Hf O O Hf O Hf Hf Hf O O Tc Tc Tc O O O O O O O O O Na Tc O O O O O O O O Tc Na O O Tc O", "tags": "111010001010100110011111111010010001111111010010001100111010000001000010112111222221212221211121221211112122112121212222221122122212111112112112111111111111111111111111111111", "positions_angstrom": [[3.912, 1.985, 10.01], [2.602, 7.868, 9.9], [5.735, 5.596, 11.414], [7.817, 4.798, 7.867], [0.043, 4.016, 12.0], [1.522, 1.25, 6.116], [5.402, 3.393, 7.61], [4.64, 0.647, 6.247], [6.42, 9.992, 12.788], [2.52, 8.545, 5.296], [4.022, 4.766, 9.63], [1.077, 5.396, 6.597], [4.333, 0.583, 9.286], [9.558, 6.74, 7.828], [8.636, 4.002, 6.711], [8.063, 10.129, 10.875], [2.892, 7.842, 11.515], [3.071, 0.876, 6.002], [10.462, 2.067, 8.47], [4.101, 8.801, 12.027], [1.58, 8.352, 12.359], [7.552, 6.625, 9.707], [4.261, 0.996, 12.42], [9.742, 5.279, 11.387], [9.465, 0.911, 9.046], [0.029, 8.356, 11.869], [5.028, 10.139, 11.933], [1.106, 8.886, 6.014], [8.226, 5.386, 12.011], [4.436, 5.568, 5.615], [0.708, 10.421, 5.553], [0.64, 2.817, 9.728], [4.964, 9.688, 5.614], [10.241, 6.297, 6.409], [1.336, 2.779, 5.511], [7.734, 9.218, 12.178], [4.223, 5.095, 11.202], [0.964, 6.803, 16.661], [3.557, 2.214, 11.598], [9.52, 0.203, 10.5], [3.244, 6.264, 11.764], [9.592, 5.016, 9.803], [2.011, 4.146, 6.143], [10.496, 9.387, 10.591], [1.316, 8.785, 7.64], [4.153, 4.334, 8.095], [1.969, 2.169, 11.904], [5.995, 3.208, 6.086], [0.04, 7.7, 5.631], [4.352, 5.691, 7.236], [10.329, 6.77, 11.56], [9.247, 8.877, 12.802], [7.597, 3.036, 5.98], [9.241, 5.176, 5.741], [2.954, 10.26, 9.119], [0.531, 2.597, 11.329], [7.121, 6.339, 11.244], [9.753, 3.099, 7.452], [7.081, 7.757, 11.964], [5.626, 4.54, 5.221], [3.855, 8.33, 7.535], [4.02, 8.399, 5.905], [4.667, 7.1, 5.169], [5.421, 1.825, 5.482], [1.115, 1.322, 7.661], [5.32, 10.329, 10.334], [2.792, 3.655, 7.496], [5.012, 0.698, 7.832], [2.661, 8.774, 8.557], [3.067, 4.83, 5.101], [4.048, 3.701, 12.008], [8.626, 5.834, 8.797], [7.625, 9.659, 17.509], [5.697, 3.098, 21.772], [2.198, 2.059, 25.898], [2.167, 5.637, 22.232], [4.019, 9.771, 21.815], [5.38, 5.315, 15.034], [7.448, 8.456, 25.471], [2.196, 5.87, 24.375], [0.448, 8.457, 25.473], [0.448, 3.206, 25.473], [7.448, 6.983, 24.083], [7.727, 2.57, 20.186], [0.447, 9.708, 23.888], [2.387, 0.462, 22.261], [0.448, 1.735, 24.083], [5.699, 7.311, 25.897], [0.448, 4.458, 23.89], [5.867, 6.775, 20.526], [9.196, 9.75, 25.844], [5.879, 2.496, 18.423], [2.254, 3.131, 22.17], [9.689, 7.437, 18.395], [9.197, 2.059, 25.896], [2.163, 7.694, 19.028], [3.948, 8.456, 25.474], [7.447, 1.734, 24.082], [5.554, 1.698, 20.222], [5.697, 5.87, 24.375], [9.236, 5.526, 22.054], [9.286, 2.995, 22.09], [5.721, 5.588, 22.216], [0.09, 10.151, 17.279], [2.197, 7.31, 25.899], [5.492, 8.366, 21.626], [5.697, 0.621, 24.372], [9.198, 7.309, 25.898], [5.669, 0.415, 22.26], [3.838, 6.0, 20.355], [3.946, 4.456, 23.892], [9.471, 1.454, 20.577], [7.447, 9.707, 23.887], [7.458, 3.681, 18.419], [3.946, 9.706, 23.89], [7.781, 7.679, 20.787], [2.195, 9.751, 25.847], [2.197, 0.621, 24.373], [0.448, 6.984, 24.084], [9.198, 0.621, 24.372], [5.697, 2.06, 25.898], [5.697, 4.502, 25.849], [8.876, 0.411, 22.184], [6.528, 10.492, 19.968], [7.447, 3.206, 25.473], [3.948, 1.734, 24.084], [3.861, 6.745, 16.894], [3.947, 6.982, 24.087], [7.445, 4.457, 23.89], [2.194, 4.501, 25.85], [7.522, 4.0, 21.858], [9.198, 5.87, 24.374], [7.38, 9.626, 21.484], [8.948, 9.975, 19.914], [5.758, 7.834, 18.754], [2.257, 1.686, 20.684], [3.927, 4.318, 21.734], [9.197, 4.499, 25.846], [3.763, 2.986, 20.153], [0.025, 9.15, 19.226], [5.698, 9.752, 25.846], [0.505, 4.173, 21.836], [9.212, 6.39, 20.135], [3.948, 3.205, 25.474], [0.829, 0.377, 19.901], [4.908, 10.207, 17.294], [0.051, 1.391, 17.117], [4.738, 5.344, 16.622], [10.033, 5.962, 16.933], [2.66, 8.131, 21.649], [8.875, 6.459, 15.78], [7.294, 5.153, 20.139], [6.072, 5.184, 17.797], [9.115, 5.076, 18.465], [9.291, 2.039, 18.189], [7.601, 0.712, 15.198], [7.284, 2.946, 13.587], [1.603, 1.964, 17.506], [3.999, 1.836, 17.234], [6.092, 8.98, 17.409], [7.592, 3.354, 16.337], [5.239, 2.097, 15.247], [3.657, 4.05, 16.788], [9.995, 1.362, 11.561], [0.784, 5.524, 20.191], [3.858, 0.422, 20.141], [10.474, 4.39, 16.467], [0.232, 7.829, 20.776], [2.034, 6.927, 20.55], [7.561, 5.303, 14.313], [6.091, 8.094, 15.968], [0.526, 2.787, 20.327], [6.92, 2.246, 15.095], [10.236, 1.74, 15.513]]}, "structure_after_r2SCAN": {"cell_angstrom": [10.5, 10.5, 31.0], "elements": "O O O O O Si O Si O O O O Si O Si O Si O Si O O O O Si O Si Si Si O Si O O O Si O Si Si O Si Si O O Si O O Si O Si O O O O O O O Si Si O O O O Si O O O O O O Si O O Si O O O O Hf O Hf Hf Hf Hf O O O O O O O Hf O O O O O O Hf O Hf Hf O O O O O O Hf O O O O Hf O Hf O O O Hf O Hf O O O O Hf O O O O O Hf Hf Hf O O Hf Hf O O Hf O Hf Hf Hf O O Tc Tc Tc O O O O O O O O O Na Tc O O O O O O O O Tc Na O O Tc O", "tags": "111010001010100110011111111010010001111111010010001100111010000001000010112111222221212221211121221211112122112121212222221122122212111112112112111111111111111111111111111111", "positions_angstrom": [[3.922, 1.982, 10.005], [2.604, 7.862, 9.894], [5.749, 5.589, 11.399], [7.817, 4.798, 7.867], [0.048, 4.008, 11.992], [1.522, 1.25, 6.116], [5.402, 3.393, 7.61], [4.64, 0.647, 6.247], [6.42, 9.981, 12.78], [2.52, 8.545, 5.296], [4.018, 4.764, 9.628], [1.077, 5.396, 6.597], [4.336, 0.579, 9.286], [9.558, 6.74, 7.828], [8.636, 4.002, 6.711], [8.08, 10.136, 10.895], [2.899, 7.831, 11.508], [3.071, 0.876, 6.002], [10.462, 2.067, 8.47], [4.106, 8.793, 12.013], [1.587, 8.335, 12.349], [7.565, 6.634, 9.708], [4.262, 0.984, 12.408], [9.746, 5.268, 11.377], [9.47, 0.911, 9.051], [0.042, 8.335, 11.844], [5.033, 10.129, 11.921], [1.106, 8.886, 6.014], [8.234, 5.386, 12.007], [4.436, 5.568, 5.615], [0.708, 10.421, 5.553], [0.644, 2.815, 9.725], [4.964, 9.688, 5.614], [10.241, 6.297, 6.409], [1.336, 2.779, 5.511], [7.75, 9.211, 12.188], [4.237, 5.087, 11.198], [1.063, 6.244, 16.48], [3.568, 2.21, 11.593], [9.536, 0.198, 10.502], [3.261, 6.257, 11.758], [9.576, 4.996, 9.796], [2.011, 4.146, 6.143], [10.507, 9.377, 10.574], [1.316, 8.785, 7.64], [4.153, 4.334, 8.095], [1.983, 2.176, 11.896], [5.995, 3.208, 6.086], [0.04, 7.7, 5.631], [4.352, 5.691, 7.236], [10.352, 6.755, 11.51], [9.263, 8.828, 12.774], [7.597, 3.036, 5.98], [9.241, 5.176, 5.741], [2.956, 10.258, 9.12], [0.542, 2.592, 11.326], [7.133, 6.343, 11.245], [9.753, 3.099, 7.452], [7.072, 7.766, 11.949], [5.626, 4.54, 5.221], [3.855, 8.33, 7.535], [4.02, 8.399, 5.905], [4.667, 7.1, 5.169], [5.421, 1.825, 5.482], [1.115, 1.322, 7.661], [5.329, 10.318, 10.322], [2.792, 3.655, 7.496], [5.012, 0.698, 7.832], [2.661, 8.774, 8.557], [3.067, 4.83, 5.101], [4.07, 3.694, 12.0], [8.626, 5.834, 8.797], [7.906, 8.527, 17.334], [5.928, 2.172, 21.768], [2.404, 1.149, 25.894], [2.355, 4.779, 22.173], [4.225, 8.903, 21.812], [5.481, 4.144, 14.973], [7.654, 7.547, 25.467], [2.402, 4.96, 24.372], [0.653, 7.548, 25.47], [0.654, 2.296, 25.469], [7.654, 6.074, 24.079], [7.964, 1.686, 20.162], [0.653, 8.798, 23.885], [2.608, -0.406, 22.227], [0.654, 0.825, 24.079], [5.905, 6.402, 25.893], [0.654, 3.548, 23.886], [6.03, 5.834, 20.534], [9.401, 8.841, 25.84], [6.137, 1.528, 18.373], [2.467, 2.26, 22.108], [9.99, 6.488, 18.394], [9.402, 1.149, 25.893], [2.488, 6.417, 19.059], [4.154, 7.546, 25.47], [7.652, 0.824, 24.079], [5.784, 0.779, 20.193], [5.903, 4.96, 24.371], [9.402, 4.6, 22.021], [9.478, 2.059, 22.128], [5.996, 4.669, 22.224], [0.435, 9.261, 17.274], [2.403, 6.4, 25.895], [5.665, 7.462, 21.559], [5.902, -0.289, 24.369], [9.403, 6.4, 25.894], [5.883, -0.495, 22.243], [4.112, 5.008, 20.425], [4.151, 3.546, 23.888], [9.654, 0.537, 20.592], [7.653, 8.797, 23.883], [7.662, 2.796, 18.398], [4.151, 8.796, 23.886], [7.99, 6.77, 20.736], [2.401, 8.842, 25.843], [2.403, -0.289, 24.37], [0.654, 6.074, 24.08], [9.403, -0.288, 24.368], [5.903, 1.151, 25.894], [5.903, 3.592, 25.845], [9.07, -0.534, 22.165], [6.752, 9.575, 19.953], [7.653, 2.296, 25.47], [4.154, 0.824, 24.08], [3.982, 5.667, 16.759], [4.153, 6.073, 24.083], [7.651, 3.547, 23.886], [2.4, 3.591, 25.846], [7.724, 3.091, 21.869], [9.404, 4.961, 24.37], [7.557, 8.695, 21.475], [9.122, 9.095, 19.841], [6.036, 6.8, 18.643], [2.482, 0.791, 20.614], [4.185, 3.367, 21.719], [9.403, 3.59, 25.843], [4.017, 2.07, 20.138], [0.172, 8.294, 19.172], [5.904, 8.842, 25.842], [0.67, 3.218, 21.842], [9.34, 5.41, 20.085], [4.153, 2.296, 25.47], [1.039, -0.591, 19.925], [5.21, 8.966, 16.95], [0.546, 0.519, 17.278], [4.855, 4.249, 16.56], [10.383, 5.13, 16.932], [2.871, 7.264, 21.591], [9.19, 5.206, 15.718], [7.467, 4.24, 20.109], [6.221, 4.183, 17.708], [9.256, 4.187, 18.395], [9.692, 1.13, 18.21], [8.33, 0.138, 14.74], [7.598, 2.572, 13.592], [2.077, 0.941, 17.92], [4.436, 0.684, 17.067], [6.406, 7.783, 17.211], [8.018, 2.438, 16.365], [5.79, 1.142, 15.19], [3.826, 2.931, 16.807], [10.022, 1.348, 11.564], [0.875, 4.583, 20.228], [4.087, -0.498, 20.104], [11.206, 3.658, 16.803], [0.477, 6.932, 20.75], [2.133, 5.995, 20.651], [7.462, 5.009, 14.301], [6.496, 6.746, 15.854], [0.709, 1.844, 20.345], [7.418, 1.551, 14.946], [10.961, 1.028, 15.694]]}, "run_times": ["melt and quench of 2 cells with the learned potential PET-MAD, 64 runs (174 atoms): 2,402 to 5,936 s each on 4 vCPUs (AMD EPYC, Intel Xeon).", "r²SCAN relaxation, 128 runs (174 atoms): 200 to 1,229 s each on 16 vCPUs (AMD EPYC, Intel Xeon).", "HSE06 single point, 3 runs (174 atoms): 1,116 to 1,695 s each on 16 vCPUs (Intel Xeon)."]}